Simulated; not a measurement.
{"formula": "Ni5PdPt6", "space_group": "Immm", "property": "magnetocrystalline anisotropy and orbital moments", "method": {"name": "r²SCAN with spin–orbit coupling, in the projected form, by second variation, summed by tetrahedra, without the spins' canting", "program": "dft", "known_error": "On 20 ferromagnetic metals in our tests, given their measured structures and orders, it had the measured easy direction for 16 and the anisotropy constant within a factor of two for 10, but another order can reverse its sign. r²SCAN has no unique form for spins that can tilt. On 60 random magnets with small cells, in the DFT code but with smearing, older PAW data and coarser k-meshes, the spin–orbit part in its multicollinear form, which we trust less, differed from the projected form's by a median of 21%, and had the other sign for 6."}, "notes": ["The anisotropy field is 2K/M, the magnetic hardness is √(K/μ₀M²), and the bound on the energy product is for a coercivity as large as that field.", "With so heavy an element, second variation can be a third off a self-consistent result.", "The anisotropy is for 0 K, and includes the dipolar energy. We haven't tested the orbital moments against measurements.", "An element's sites are numbered as they come in the structure.", "The remaining notes are on the crystal's structure and ground state.", "r²SCAN can give a metal moments that are too large, or that the real one lacks, and can choose the wrong order."], "values": {"anisotropy_constant_MJ_per_m3": 3.16, "anisotropy_energy_meV_per_magnetic_atom": 0.64, "easy_axis": "b", "hard_axis": "c", "direction_is_clear_of_the_k_point_error": true, "anisotropy_field_T": 16, "magnetic_hardness_parameter": 3.91, "bound_on_the_energy_product_kJ_per_m3": 52, "spin_magnetisation_T": 0.51, "orbital_moments_μB": {"spins along b": {"Ni1": 0.032, "Ni2": 0.052, "Ni3": 0.034, "Pd": 0.013, "Pt1": 0.088, "Pt2": 0.091}, "spins along a": {"Ni1": 0.009, "Ni2": 0.019, "Ni3": 0.009, "Pd": -0.018, "Pt1": 0.114, "Pt2": 0.12}}}, "structure": {"cell": {"a": 3.844, "b": 7.316, "c": 11.501}, "sites": [["Ni", "2a", 0, 0, 0], ["Ni", "4i", 0, 0, 0.3362], ["Ni", "4j", 0.5, 0, 0.1731], ["Pd", "2d", 0.5, 0, 0.5], ["Pt", "4h", 0, 0.2661, 0.5], ["Pt", "8l", 0, 0.2406, 0.1686]], "relaxed_in": "r²SCAN", "starting_structure": "a calculated one from the Alexandria database"}, "ground_state": {"method": "r²SCAN", "program": "dft", "energy_above_hull_meV_per_atom": 17, "magnetic_order": "ferromagnetic"}, "notes_on_the_results": {"notes": ["Spin–orbit coupling is added to the collinear state by second variation. In r²SCAN the spin moments within atomic spheres are Ni1 1.02, Ni2 0.97, Ni3 1.01, Pd 0.24, Pt1 0.38, Pt2 0.39 μB. The magnetic atoms are taken to be those of Ni1, Ni2 and Ni3.", "The easiest direction is b. Spins along a cost 0.64 meV per magnetic atom more, and along c, the hardest, 0.84. The barrier between the first two is K = 3.16 MJ/m³, to within about 0.08 from the k-points and how they are summed.", "In meV per magnetic atom, the energy along a less that along b is made of +0.61 from spin–orbit coupling in second variation with smearing, +0.03 from removing the smearing and +0.00 from the dipolar fields between the atoms (without a sample's shape). Half the change in each element's spin–orbit energy is Ni +0.43, Pd −0.02, Pt +0.21. That splits what two elements cause together equally between them, and would add up to the first part if second order were exact.", "Orbital moments are means over a site's atoms, projected on orthogonalised (Löwdin) atomic orbitals, in second variation, and positive where parallel to the atom's spin.", "The dipolar part is summed over the spin density of the run without spin–orbit coupling. It leaves out each atom's field on itself, taking an atom to be all the points that lie nearest to it.", "In its projected form, r²SCAN sees the spin density only along the direction that is being tested, so a tilt of the spins away from that direction has no exchange field. Symmetry lets the spins cant when they lie along some of these directions. The projected form leaves out the energy of that canting, which can exceed the whole anisotropy, and reverse its sign.", "By the DFT code's own check, the state without spin–orbit coupling may be unstable. No lower one was sought, and it could have another anisotropy.", "The finest k-mesh has 10,125 points. The directions' energies are summed on it by tetrahedra, which have no smearing but converge more slowly with the k-mesh. The density, the spin and orbital moments and the elements' shares have a Gaussian smearing of 0.1 eV. The PAW data and the cutoff, of 627 eV, are the defaults of the DFT code."]}, "run_times": {"this_property": ["r²SCAN single point (12 atoms, 375 k-points, spin-polarised): 63 s on 8 vCPUs (Intel Xeon).", "NumPy and SciPy, dipolar sum over the spin density: 7 s on 8 vCPUs (Intel Xeon).", "r²SCAN single point with force-theorem magnetic anisotropy, continued from the converged state, 2 runs (12 atoms, 375 k-points, spin-polarised): 8.7 min (3,000-point k-mesh for the non-self-consistent bands) and 19 min (10,125-point k-mesh for the non-self-consistent bands) on 8 vCPUs (Intel Xeon).", "Together these used 3.9 vCPU-hours."]}}